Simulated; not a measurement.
{"step": "CH3N(CH2)CHC(CH2)O* → CH2N(CH2)CHC(CH2)O* + H*", "face": "Cu(111)", "about": "Part of a network of reactions for the thermal atomic layer deposition of Cu on itself. The slab was cut from the crystal at rev-vdW-DF2's lattice (a = 3.608 Å), and is 6.2 Å thick, with its lowest 50% of atoms held. In rev-vdW-DF2's tests of this slab with Cl, CO and an adatom, a finer k-mesh than the energies' moved an energy of adsorption by up to 0.02 eV (1.4%), a wider cell (where the site was the same) by 0.03 eV (2.2%), and more held layers by 0.04 eV (3.0%), where the percentages are of those energies' mean size.", "method": "Plane-wave PAW DFT in our DFT code. rev-vdW-DF2 made the structures and vibrations, from starts that learned potentials proposed, and r²SCAN+rVV10, optB88-vdW and RPBE are single points on those structures. optB88-vdW is close kin to rev-vdW-DF2, so their agreement shows little, and RPBE has no dispersion, so it binds large fragments too weakly. A star marks what is adsorbed. Each fragment is alone in its cell on a clean face, where a film that grows is crowded and rough. Energies are electronic, with no zero-point energy unless they say so. The slab is Cu64, with its lowest 32 atoms held, in a cell of 0.90 nm² by 22.5 Å, with a dipole correction. Its k-mesh is 2×2 shifted for structures and 4×4 shifted for energies, which are extrapolated from a Gaussian smearing of 0.2 eV. Each energy had a search for lower electronic states. rev-vdW-DF2's also tested for a magnet, and the other methods have spin only where it found one. Wavenumbers are with the slab held still, so by the reduced mass the stretch of a bond to one of its atoms is too low, by up to about half where that atom is much the lighter. Reactants and products are each at their lowest found, and apart, from runs that aren't among those timed here. Atoms count as bonded within 1.22 times the sum of their covalent radii plus 0.1 Å, and hollows of different stacking aren't told apart.", "search": "The learned potential PET-MAD began 18 scans and 40 guesses with the bonds half made, and refined the lowest, which it also tried at 24 other places. Another learned potential climbed from 32 copies of the lowest tops. DFT tried 3 of the lowest paths, and a lower one may exist. Moves between sites and conformers are taken to be faster than the step. One calculator jumped between all these structures, which is the likely cause of any warning on its trajectory's energy.", "known_errors": ["Against 15 barriers of small molecules on Ru, Rh, Ir and NiAl, derived from measurements (three are those of functionals that match molecular beams, one of them RPBE), the mean absolute error was 0.41 eV (46% of the mean size) in rev-vdW-DF2, 0.50 (55%) in r²SCAN+rVV10, 0.35 (39%) in optB88-vdW and 0.16 (18%) in RPBE. On average rev-vdW-DF2 put the 7 from the gas 0.56 eV (77%) too low, the 5 splittings on the surface 0.29 eV (31%) too low and the 3 recombinations 0.28 eV (22%) too high. In rev-vdW-DF2, 29 differences between them of over 0.2 eV (0.87 on average) were 58% off, and 86% had the right sign. So rev-vdW-DF2 missed our pass mark (0.2 eV and 25%, with differences under 50% off and 85% right in sign). RPBE met it. Trends between faces are barely tested. No measured case had a halogen, a precursor or a large ligand, or was on Mo or a silicide.", "A random 162 steps were searched again on PET-MAD alone, about three times as hard and from another seed. In rev-vdW-DF2 its top was over 0.1 eV lower (about 14% of a typical barrier) in 24, and that much higher in 11. Only 10 of the lower ones were converged saddles that lead to the products, and those were at most 0.5 eV lower.", "As a test of the program alone, VASP made r²SCAN+rVV10 single points on the same structures for 1099 steps of smaller fragments without spin. Its barriers differed from our DFT code's by a mean 0.004 eV (0.6% of their mean size), and by at most 0.03."], "outcome": "The top is a saddle that was converged on DFT's forces, with a negative curvature along its mode. DFT relaxations from its two sides gave the structures before and after it. Those could stop at 0.05 eV/Å, so either may be a shelf and no true minimum.", "top_above_the_reactants_eV": {"rev-vdW-DF2": 1.04, "r²SCAN+rVV10": 0.99, "optB88-vdW": 1.1, "RPBE": 1.2, "range": "0.21 eV, 19% of their mean size (0.11 eV without RPBE)"}, "reaction_energy_eV": {"rev-vdW-DF2": 0.58, "r²SCAN+rVV10": 0.4, "optB88-vdW": 0.64, "RPBE": 0.81, "range": "0.41 eV, 67% of their mean size (0.24 eV without RPBE)", "signs": "agree"}, "rates": {"about": "By transition-state theory, at kT/h over the highest in free energy of the top and the two sides, with no tunnelling, diffusion or count of equivalent paths. Where two fragments meet, a constant is per site, and is to be multiplied by both coverages. The adsorbate's atoms vibrate harmonically on a rigid slab, with imaginary modes and those under 50 cm⁻¹ raised to that, which understates the entropy of what is loosely bound.", "°C": [200, 300, 400], "forward": {"rev-vdW-DF2_zero_point_change_to_the_top_eV": -0.18, "rev-vdW-DF2_prefactor_over_the_top_at_300_°C_per_s": "1.6e+12", "log10_rate_constant_per_s": {"rev-vdW-DF2": [3.0, 4.6, 5.8], "r²SCAN+rVV10": [3.5, 5.1, 6.2], "optB88-vdW": [2.4, 4.1, 5.4], "RPBE": [1.3, 3.3, 4.6], "range": [2.2, 1.8, 1.6], "range_without_RPBE": [1.1, 1.0, 0.8]}}, "backward": {"rev-vdW-DF2_zero_point_change_to_the_top_eV": -0.05, "rev-vdW-DF2_prefactor_over_the_top_at_300_°C_per_s": "1.4e+13", "log10_rate_constant_per_s": {"rev-vdW-DF2": [8.6, 9.5, 10.1], "r²SCAN+rVV10": [7.3, 8.3, 9.1], "optB88-vdW": [8.7, 9.5, 10.1], "RPBE": [9.5, 10.2, 10.7], "range": [2.2, 1.9, 1.6], "range_without_RPBE": [1.4, 1.2, 1.0]}}}, "in_rev-vdW-DF2": {"apart": {"CH3N(CH2)CHC(CH2)O*": "C to 1 Cu (×3); O to 1 Cu", "CH2N(CH2)CHC(CH2)O*": "C to 1 Cu (×4); O to 1 Cu", "H*": "H to 3 Cu"}, "along_the_path": {"before": {"eV_against_the_top_on_the_structures_mesh": -1.05, "parting_C12–H15_Å": 1.11, "bonded": "C to 1 Cu (×2); O to 1 Cu"}, "top": {"eV_against_the_top_on_the_structures_mesh": 0.0, "parting_C12–H15_Å": 1.87, "bonded": "C to 1 Cu (×3); O to 1 Cu; H to 2 Cu"}, "after": {"eV_against_the_top_on_the_structures_mesh": -0.18, "parting_C12–H15_Å": 2.76, "bonded": "C to 1 Cu (×3); O to 1 Cu; H to 3 Cu"}}, "at_the_top": {"bonds_to_the_slab_Å": {"C1–Cu(s)": [2.08], "O5–Cu(s)": [2.02], "C6–Cu(s)": [2.17], "C9–Cu(s)": [2.05], "H15–Cu(s)": [1.71, 1.84]}, "own_bonds_Å": {"C1–C4": 1.45, "C4–O5": 1.29, "C4–C6": 1.46, "C6–N8": 1.41, "N8–C9": 1.44, "N8–C12": 1.34}, "bader_charge_e": -0.8, "bader_charges_e": {"C1": -0.19, "C4": 0.74, "O5": -1.13, "C6": 0.21, "N8": -1.15, "C9": 0.13, "C12": 0.44}, "work_function_eV": {"clean": 5.02, "with_it": 4.22}, "d_band_centre_of_the_bonded_atoms_when_clean_eV": -2.44, "largest_move_of_a_slab_atom_Å": 0.17, "wavenumbers_cm-1": "714i 61 91 93 206 238 250 275 316 335 378 393 498 500 573 610 642 661 692 701 777 825 831 858 932 983 1008 1072 1101 1133 1175 1288 1335 1366 1396 1414 1441 1466 2997 3009 3061 3076 3079 3090 3190", "structure_Å": "C1 0.00 0.00 2.17; H2 -0.87 0.52 2.58; H3 0.09 -1.04 2.48; C4 1.26 0.72 2.17; O5 2.37 0.07 2.05; C6 1.19 2.18 2.19; H7 0.25 2.58 2.55; N8 2.28 3.01 2.54; C9 3.63 2.65 2.18; H10 3.84 1.63 2.50; H11 4.32 3.38 2.62; C12 1.99 4.29 2.82; H13 2.82 4.96 3.04; H14 0.99 4.53 3.18; H15 1.43 4.97 1.17; Cu(s) -0.07 0.11 0.10; Cu(s) 2.66 0.09 0.05; Cu(s) 1.21 2.35 0.03; Cu(s) 3.87 2.43 0.15; Cu(s) 0.04 4.60 0.02; Cu(s) 2.57 4.66 -0.05"}}, "run_times": ["a search for a fragment's poses with the learned potential PET-MAD (79 atoms): 775 s on 16 vCPUs (Intel Xeon).", "a search for a step's saddles with the learned potential PET-MAD (79 atoms): 1,132 s on 16 vCPUs (Intel Xeon).", "rev-vdW-DF2 search for a saddle and its ends in our DFT code, with the learned potential PET-MAD choosing the steps, 2 runs (79 atoms): 417 to 465 s each on 16 vCPUs (AMD EPYC).", "rev-vdW-DF2 relaxation of a slab in our DFT code (64 atoms): 33 s on 16 vCPUs (AMD EPYC).", "rev-vdW-DF2 single point on a slab in our DFT code, with a search for lower electronic states, 3 runs (64 to 79 atoms): 61 to 426 s each on 16 vCPUs (AMD EPYC, Intel Xeon).", "r²SCAN+rVV10 single point on a slab in our DFT code, with a search for lower electronic states, 2 runs (64 to 79 atoms): 156 to 356 s each on 16 vCPUs (AMD EPYC, Intel Xeon).", "optB88-vdW single point on a slab in our DFT code, with a search for lower electronic states, 2 runs (64 to 79 atoms): 51 to 207 s each on 16 vCPUs (AMD EPYC, Intel Xeon).", "RPBE single point on a slab in our DFT code, with a search for lower electronic states, 2 runs (64 to 79 atoms): 42 to 145 s each on 16 vCPUs (AMD EPYC, Intel Xeon).", "searches for saddles and their ends with a learned potential, and not DFT (79 atoms): 15 s on one shared H100.", "rev-vdW-DF2 force constants of an adsorbate by finite differences in our DFT code, 3 runs (79 atoms): 580 to 796 s each on 16 vCPUs (AMD EPYC, Intel Xeon)."]}